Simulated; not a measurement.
{"formula": "GaCr2V2S8", "space_group": "Imm2", "property": "Bader charges", "method": {"name": "r²SCAN, with Bader's analysis of the density", "program": "our DFT code", "known_error": "In our tests on over 100 crystals, our DFT code's and VASP's mean charges of an element differed by 0.01 e in the median, and by about 0.3 e at most, in perchlorates, where our DFT code's match a calculation with all the electrons."}, "notes": ["Sites are numbered by element in the order of the structure's list, and are given only where an element's atoms differ by 0.05 e or more.", "A Bader charge is not an oxidation state: in a salt it's usually smaller, and in an alloy it also counts how the atoms share the space.", "Our own script averages the atoms' charges, and gives any maximum of the density on a bond between two like atoms of a non-metal or metalloid to those atoms.", "Electrons between the atoms, as in an electride, count as an atom's unless the density has a maximum there.", "The remaining notes are on the crystal's structure and ground state.", "r²SCAN can give a metal moments that are too large, or that the real one lacks, and can choose the wrong order."], "caution": "The crystal's structure or ground state is in some doubt; see the notes after the results.", "structure": {"cell": {"a": 6.952, "b": 7, "c": 9.85}, "sites": [["Ga", "2a", 0, 0, 0], ["Cr", "4d", 0, 0.2359, 0.3748], ["V", "4c", 0.2179, 0, 0.6064], ["S", "4c", 0.2389, 0, 0.3721], ["S", "4c", 0.2655, 0, 0.8623], ["S", "4d", 0, 0.2467, 0.6176], ["S", "4d", 0, 0.2729, 0.1295]], "relaxed_in": "r²SCAN", "starting_structure": "a calculated one, made by putting other elements into a structure from the Materials Project or the Crystallography Open Database and relaxing it with the learned potential PET-OMat"}, "values": {"mean_charges_e": {"Ga": 1.33, "Cr": 1.4, "V": 1.55, "S": -0.9}, "charges_of_unlike_sites_e": {"S1": -0.84, "S2": -0.96, "S3": -0.85, "S4": -0.95}, "mean_basin_volumes_Å3": {"Ga": 12.9, "Cr": 9.5, "V": 9.3, "S": 23.6}}, "ground_state": {"method": "r²SCAN", "program": "our DFT code", "energy_above_hull_meV_per_atom": 13, "magnetic_order": "ferromagnetic", "kind_of_order_is_decided_in_this_method": false}, "notes_on_the_results": {"notes": ["The remaining notes are on the crystal's structure and ground state.", "The magnetic order is undecided, since the lowest states are too close to rank with confidence.", "The ground state's bands, in r²SCAN, touch or overlap only slightly, and that functional can close a real gap."]}, "run_times": {"this_property": ["Our DFT code, r²SCAN single point with Bader charges (13 atoms, 400 k-points, spin-polarised): 54 s on 16 vCPUs (AMD EPYC)."]}}